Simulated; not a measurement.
{"property": "adsorption energy", "adsorbate": "GeH4", "adsorbate_name": "germane", "adsorbate_formula": "H4Ge", "surface": "bare Cu(100)", "series": ["Adsorption of the hydrides of Ge, As, Se and Br on bare Cu(100), changing the element", "Adsorption of the compounds MH4 on bare Cu(100), changing the central atom M"], "definition": "The energy of the slab with one adsorbate, less those of the relaxed clean slab and the free adsorbate, so that a negative one means binding. It has no zero-point, thermal or spin–orbit term.", "method": "Plane-wave PAW DFT, with a dipole correction and Gaussian smearing of 0.2 eV, extrapolated to none. r²SCAN+rVV10 relaxed the slabs at a cutoff of 570 eV with a shifted 2×2 mesh, and their energies are single points with a shifted 4×4 mesh. rev-vdW-DF2, vdW-DF2 and RPBE each relaxed the lowest structure and its references again, with no search of its own (so a looser form may be lower in it) and with the slab scaled to its own lattice, at 510 eV (570 for vdW-DF2). The free adsorbate is in a box, at Γ with 0.01 eV of smearing. The DFT code's cutoffs are the middle of a smooth edge, and its single points have its search for lower electronic states. The slab's runs have no spin.", "slab": "The slab was cut from the bulk crystal, with 4 atomic layers. The lowest 2 are held at the bulk's places. Its cell has 64 Cu, and one adsorbate on one side, which is 0.99 per nm².", "search": "The learned potential PET-MAD with D3 and another learned potential proposed poses from 208 starts and 48 further moves. DFT took a few steps in 15 trials, and went on to relax 9. The search was for the whole molecule, and didn't look for its reactions, whose products may lie much lower. Starts were put in contact, so a barrier may lie between the gas and a structure here.", "known_errors": "Against 21 measured energies of atoms, CH₃, CO and NO on late transition metals, most at a higher coverage than ours, r²SCAN+rVV10 failed our check. It missed them by 0.55 eV on average (23% of their mean), always binding too strongly, and changes between like cases by 0.14 eV (38%). The other methods' errors in the energies were 20% in rev-vdW-DF2, 8% in vdW-DF2 and 8% in RPBE. For CO and NO alone r²SCAN+rVV10's error was 51%, and it put CO on another site on 4 of 5 metals where it is measured on top. None of those adsorbates had Ge. Against the RPA on its own structures, on Cu, Ru, Mo and TiN, r²SCAN+rVV10 bound molecules more strongly by 0.42 eV on average (44%, in 38 cases), and atoms and radicals by 0.45 eV (12%, in 17). rev-vdW-DF2 did so by 21% and 13%. In 70 random cases, two searches that were at least as thorough as this one differed by over 0.05 eV in five (by up to 1.2 eV, or about 50%), and in a sixth only one of them found a minimum with the molecule whole. So a lower structure is missed in a few per cent or more. In 25 cases, 1.3 to 2 times the area moved the energy by 0.02 eV on average (1%), and 0.19 at most. On ten metallic faces two more held layers moved CO's and O's energies by 0.06 eV on average (2%), and by 0.13 at most.", "outcome": "No start stayed whole when DFT relaxed it, even one that began with no bond to the surface, so there is no value for the whole adsorbate. The rest is for the lowest product of those starts or of the same at other sites, which needn't be the lowest that there is.", "energy_of_that_product_eV": {"r²SCAN+rVV10": -1.52, "rev-vdW-DF2": -1.05, "vdW-DF2": -0.15, "RPBE": -0.35}, "agreement": "The 4 functionals agree on the sign. They span 1.37 eV, or 90% of r²SCAN+rVV10's value.", "in_r²SCAN+rVV10": {"geometry": {"about": "A bond here is a distance within 0.4 Å of the sum of two covalent radii, or 0.3 Å with H.", "binding": "It is split into GeH3 (bonded to the surface's Cu) and H (bonded to the surface's Cu). Within the adsorbate 1 Ge–H bond opened.", "bonds_to_the_surface": {"adsorbate Ge (which had bonds to 4 H) to surface Cu": {"ang": [2.48, 2.48, 2.48, 2.49], "bond_index_ICOBI": [0.17, 0.26, 0.17, 0.24]}, "adsorbate H (which had bonds to 1 Ge) to surface Cu": {"ang": [1.65, 1.66, 1.83, 1.86, 1.89, 1.89], "bond_index_ICOBI": [0.13, 0.13, 0.14, 0.12, 0.12, 0.11]}}, "height_of_its_lowest_Ge_over_the_outermost_Cu_ang": 1.72, "its_most_changed_bonds_free_and_adsorbed_ang": {"Ge–H": [[1.519, 1.694], [1.52, 1.695], [1.519, 1.534]]}, "largest_move_in_the_slab_but_for_H_ang": {"Cu": 0.15}, "shortest_distance_to_its_periodic_images_ang": 6.55}, "rVV10's_term_within_the_whole_eV": -0.31, "bader_charges_e": {"net_on_the_adsorbate's_atoms": -0.5, "at_its_closest_bonds_before_and_after": {"adsorbate Ge (which had bonds to 4 H)": [1.32, 0.73], "adsorbate H (which had bonds to 1 Ge)": [-0.33, -0.32], "surface Cu": [-0.02, 0.09]}}, "dipole_of_the_free_adsorbate_debye": 0.0, "work_function_clean_and_covered_eV": [4.66, 4.5], "d_band_centre_of_the_clean_site_from_the_fermi_level_eV": {"Cu": -2.5}, "other_relaxed_structures": [{"binding": "It is split into GeH3 (bonded to the surface's Cu) and H (bonded to the surface's Cu). Within the adsorbate 1 Ge–H bond opened.", "energy_from_the_same_zero_eV": -1.06}], "structure": {"about": "In Å, from the slab's nearest atom, with z along the outward normal.", "cell_ang": [[10.07, 0.0, 0.0], [0.0, 10.07, 0.0], [0.0, 0.0, 22.0]], "adsorbate": ["Ge -1.37 1.26 1.64", "H -3.89 3.81 0.58", "H -1.37 1.51 3.15", "H -0.16 0.08 1.64", "H -2.58 0.07 1.65"], "nearest_atoms_of_the_slab": ["Cu 0.00 0.00 0.00", "Cu -2.73 0.00 0.00", "Cu -2.62 2.63 -0.01", "Cu -5.13 2.59 -0.08", "Cu -5.14 5.07 -0.07", "Cu -2.65 5.08 -0.08", "Cu -3.87 3.81 -1.88", "Cu -0.13 2.60 -0.06", "Cu -2.64 -2.50 -0.12", "Cu -0.10 -2.50 -0.11", "Cu 2.45 0.04 -0.11", "Cu -5.18 0.05 -0.11", "Cu -1.38 1.29 -1.81", "Cu -3.87 1.31 -1.83", "Cu -6.41 3.83 -1.85", "Cu -3.90 6.34 -1.85", "Cu -1.37 3.82 -1.86", "Cu -1.37 -1.19 -1.81"]}}, "as_the_other_functionals_relaxed_it": {"rev-vdW-DF2": {"lattice_longer_by_percent": 1.3, "bond_from_its_Ge_to_Cu_ang": 2.5}, "vdW-DF2": {"lattice_longer_by_percent": 5.4, "bond_from_its_H_to_Cu_ang": 1.66}, "RPBE": {"lattice_longer_by_percent": 3.2, "bond_from_its_Ge_to_Cu_ang": 2.55}}, "orbital_levels_from_the_vacuum_eV": {"about": "An empty level within 1.2 eV of the vacuum is left out.", "r²SCAN+rVV10": {"free_adsorbate": {"highest_filled": -8.66}}}, "runs_below": "They are those on the slab with its adsorbate, and any that ran out of memory. The references' had like inputs, and are left out with their warnings. The first steps were stopped after six on purpose, which the DFT code can call a failure.", "run_times": ["relaxations with a learned potential, and not DFT (69 atoms): 6 s on one shared H100.", "search for poses with the learned potential PET-MAD-S 1.6.0 and D3 (69 atoms): 599 s on 16 vCPUs (AMD EPYC).", "r²SCAN+rVV10 first steps from several poses in the DFT code, 4 runs (69 atoms): 474 to 920 s each on 8 vCPUs (AMD EPYC, Intel Xeon).", "r²SCAN+rVV10 relaxation, 9 runs (69 atoms): 170 to 1,067 s each on 8 vCPUs (AMD EPYC, Intel Xeon).", "r²SCAN+rVV10 single point, 2 runs (69 atoms): 368 to 394 s each on 16 vCPUs (AMD EPYC, Intel Xeon).", "rev-vdW-DF2 relaxation (69 atoms): 57 s on 8 vCPUs (AMD EPYC).", "rev-vdW-DF2 single point (69 atoms): 53 s on 16 vCPUs (AMD EPYC).", "vdW-DF2 relaxation (69 atoms): 202 s on 8 vCPUs (Intel Xeon).", "vdW-DF2 single point (69 atoms): 77 s on 16 vCPUs (AMD EPYC).", "RPBE relaxation (69 atoms): 61 s on 8 vCPUs (AMD EPYC).", "RPBE single point (69 atoms): 65 s on 16 vCPUs (AMD EPYC)."]}